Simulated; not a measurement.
{"formula": "MgAgAu4Zn2", "space_group": "R-3m", "property": "electric field gradients and quadrupole couplings", "method": {"name": "r²SCAN", "program": "dft", "known_error": "These runs use's own PAW data, which differ from the ground state's."}, "notes": ["The gradients are for atoms at rest. Vzz is the tensor's principal value of largest size. A coupling is the size of eQVzz/h, for the isotope's tabulated quadrupole moment Q (Stone, IAEA, INDC(NDS)-0833, 2021). A site's number counts its element's sites in the structure's order.", "Spin–orbit coupling is left out, which can move the gradients at and beside Au. In our tests it moved some heavy elements' by next to nothing, and Bi's in Bi₂Se₃ by over half."], "caution": "Some of these results are doubtful; see the notes after them.", "values": {"sites": {"Mg": {"Vzz_1e21_V_per_m2": -0.06, "asymmetry": 0.0, "isotope": "25Mg", "quadrupole_coupling_size_MHz": 0.306, "highest_NQR_line_MHz": 0.092}, "Ag": {"Vzz_1e21_V_per_m2": -0.07, "asymmetry": 0.0}, "Au1": {"Vzz_1e21_V_per_m2": 7.62, "asymmetry": 0.0, "Vzz_axis": "along c (along its bonds to Mg and Zn)", "isotope": "197Au", "quadrupole_coupling_size_MHz": 101, "highest_NQR_line_MHz": 50.4}, "Au2": {"Vzz_1e21_V_per_m2": -5.62, "asymmetry": 0.0, "Vzz_axis": "along c (along its bonds to Ag and Zn)", "isotope": "197Au", "quadrupole_coupling_size_MHz": 74.4, "highest_NQR_line_MHz": 37.2}, "Zn": {"Vzz_1e21_V_per_m2": 0.28, "asymmetry": 0.0, "isotope": "67Zn", "quadrupole_coupling_size_MHz": 0.812, "highest_NQR_line_MHz": 0.244}}}, "structure": {"cell": {"a": 4.536, "c": 22.246}, "sites": [["Mg", "3a", 0, 0, 0], ["Ag", "3b", 0, 0, 0.5], ["Au", "6c", 0, 0, 0.1219], ["Au", "6c", 0, 0, 0.3726], ["Zn", "6c", 0, 0, 0.2489]], "relaxed_in": "r²SCAN", "starting_structure": "a calculated one from the Alexandria database"}, "ground_state": {"method": "r²SCAN", "program": "dft", "energy_above_hull_meV_per_atom": 28, "magnetic_order": "none"}, "notes_on_the_results": {"notes": ["By Löwdin's projections in the DFT code, Au1's d orbitals hold 9.81 electrons, and dxy + dx²−y² − (dxz + dyz)/2 − dz² is −0.01, with z along the axis of Vzz; Au2's d orbitals hold 9.81 electrons, and dxy + dx²−y² − (dxz + dyz)/2 − dz² is +0.01, with z along the axis of Vzz. These counts move charge from anions to cations, so they compare only between sites with like neighbours, and to about 0.03 electron. A positive imbalance makes Vzz more positive, but uneven p orbitals, which aren't counted, often outweigh it.", "The gradient at Au1 and Au2 is less sure than the known error says. Those of linear gold(I) were 11 to 38% too small, and those of square-planar gold(III) up to 1.9 mm/s off, most of all where the measured one is near zero.", "At Mg, Ag and Zn, a coarser mesh of k-points may change the gradient by up to a quarter, or by 0.04 × 10²¹ V/m² where it is small."]}, "run_times": {"this_property": ["r²SCAN single point with electric field gradients (8 atoms, 2,916 k-points): 1.9 min on 4 vCPUs (Intel Xeon).", "r²SCAN single point with electric field gradients on a coarser k-mesh as a check (8 atoms, 1,372 k-points): 66 s on 4 vCPUs (Intel Xeon).", "r²SCAN single point (8 atoms, 864 k-points): 28 s on 4 vCPUs (AMD EPYC).", "Together these used 14 vCPU-minutes."]}}